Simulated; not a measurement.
{"formula": "Pt3Sn4", "space_group": "C2/m", "property": "plasma frequency and Fermi velocity", "method": {"name": "r²SCAN", "program": "Our DFT code and BoltzTraP2 26.3.1", "known_error": "In our tests on 28 metals, its plasma frequencies missed the measured ones by 13% in the median and were mostly too high, most of all in the magnets Fe and FeSn, at 1.7 and 2.6 times the measured."}, "notes": ["BoltzTraP2 interpolated the bands from 1074 irreducible k-points. The sums over the Fermi surface are at 300 K, without spin–orbit coupling. The plasma frequency is Drude's, unscreened. All electrons are taken to have one mean free path λ, which isn't calculated. Correlations that make electrons heavier are left out."], "caution": "The crystal's structure or ground state is in some doubt; see the notes after the results.", "structure": {"cell": {"a": 12.731, "b": 4.206, "c": 5.666, "beta": 105.18}, "sites": [["Pt", "2a", 0, 0, 0], ["Pt", "4i", 0.2293, 0, 0.3191], ["Sn", "4i", 0.1716, 0, 0.82], ["Sn", "4i", 0.4297, 0, 0.6759]], "relaxed_in": "r²SCAN", "starting_structure": "a calculated one from the Alexandria database"}, "values": {"plasma_frequency_eV": 4.75, "rms_fermi_velocity_1e5_m_per_s": 7.75, "resistivity_times_mean_free_path_1e-16_ohm_m2": 17.7, "lowest_plasma_frequency_eV": 3.19, "highest_plasma_frequency_eV": 5.72, "resistivity_times_mean_free_path_along_best_axis_1e-16_ohm_m2": 12.5, "resistivity_times_mean_free_path_along_worst_axis_1e-16_ohm_m2": 34.7}, "ground_state": {"method": "r²SCAN", "program": "our DFT code", "energy_above_hull_meV_per_atom": 69, "magnetic_order": "none"}, "repeats": [{"of": "a sum over the Fermi surface", "report": ["Fermi surface at 300 K, on the structure that our DFT code relaxed, by BoltzTraP2 on VASP's bands in r²SCAN without spin–orbit coupling.", "The plasma frequency is 5.73 eV along b, 5.00 at 21° from [10−1] and 3.22 at 22° from [101], with a root mean square of 4.77. The root-mean-square velocity is 7.76 × 10⁵ m/s. On its own k-mesh and at 300 K, this sum has 0.30 states per eV and atom at the Fermi level.", "With one mean free path for all electrons, the resistivity times that path is 12.5 × 10⁻¹⁶ Ω m² along b, 16.3 at 20° from [10−1] and 34.0 at 23° from [101], with a harmonic mean of 17.6.", "Each run chooses its own uniform k-mesh, which here has 11,500 points, so part of any difference from another run may be the mesh's."], "run_times": {"this_calculation": ["BoltzTraP2, band interpolation and Boltzmann transport, 4 runs (7 atoms, 5 bands): from 6 s (146 irreducible k-points) to 48 s (2,946 irreducible k-points) on 4 vCPUs (AMD EPYC), summing to 70 s."]}}], "notes_on_the_results": {"notes": ["The plasma frequency is 5.72 eV along b, 4.96 at 22° from [10−1] and 3.19 at 22° from [101], with a root mean square of 4.75. On their own k-mesh, these sums have 0.30 states per eV and atom at the Fermi level.", "The resistivity times λ is 12.5 × 10⁻¹⁶ Ω m² along b, 16.4 at 20° from [10−1] and 34.7 at 23° from [101], with a harmonic mean of 17.7.", "The remaining notes are on the crystal's structure and ground state.", "Another structure of this formula, one from Alexandria in space group R-3m, lies 54 meV per atom below the crystal."]}, "run_times": {"this_property": ["Our DFT code, r²SCAN single point with band energies, 5 runs (7 atoms, 315 k-points): from 5 s (bands at 146 k-points) to 15 s (bands at 1,074 k-points) on 16 vCPUs (AMD EPYC), summing to 54 s.", "BoltzTraP2, band interpolation and Boltzmann transport, 3 runs (7 atoms, 5 bands): from 5 s (146 irreducible k-points) to 10 s (1,074 irreducible k-points) on 4 vCPUs (AMD EPYC), summing to 21 s.", "Together these used 16 vCPU-minutes."]}}